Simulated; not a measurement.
{"formula": "CuPdRhS4", "space_group": "Imma", "property": "surface energy and work function", "of": {"face": "(0 1 1)", "termination": "half a plane of Pd, with Cu at 0.70 Å beneath it as cut"}, "method": {"name": "r²SCAN on a slab", "program": "dft", "known_error": "In our r²SCAN tests, work functions were 0.2 eV too low on average and up to 0.7 (37 faces of 16 crystals), and five elements' mean surface energies within 21% of measurement; compounds' are untested."}, "notes": ["The surface stress is rough: in our test on one face of a metal, it went from 0.8 to 1.9 N/m with the mesh and the thickness.", "The cut leaves half of one plane on each side, and a face that ends in a whole plane can have very different values.", "The cut breaks 7.1 Pd–S (2.40 Å) and 4.7 Cu–S (2.29 Å) bonds per nm², for the two new faces together.", "The slab is bare and stoichiometric. A learned potential (PET-OMat) chose its cut and starting positions, from which r²SCAN relaxed it. A reconstruction may have been missed, and no other thickness was tried.", "The remaining notes are on the crystal's structure and ground state.", "r²SCAN puts Cu's and Ag's filled d levels too high, so such a compound's gap is typically 0.6 to 1.1 eV too narrow, and can close."], "structure": {"cell": {"a": 6.974, "b": 7.003, "c": 9.859}, "sites": [["Cu", "4e", 0, 0.25, 0.6275], ["Pd", "4a", 0, 0, 0], ["Rh", "4c", 0.25, 0.25, 0.25], ["S", "8h", 0, 0.0212, 0.2428], ["S", "8i", 0.2347, 0.25, 0.01]], "relaxed_in": "r²SCAN", "starting_structure": "a calculated one from the Alexandria database", "slab": {"atoms": 56, "thickness_A": 11.4, "surface_cell": {"a": 6.98, "b": 12.08, "gamma": 90.1}}}, "values": {"surface_energy_J_per_m2": 0.8, "work_function_eV": 5.24, "tensile_surface_stress_averaged_over_directions_N_per_m": -0.3, "outer_atoms_move_out_from_slab_middle_A": {"Pd": -0.21}}, "ground_state": {"method": "r²SCAN", "program": "dft", "energy_above_hull_meV_per_atom": 0, "magnetic_order": "none"}, "notes_on_the_results": {"notes": ["Another cut of this face gives 0.83 J/m², as the mean of its two sides."]}, "run_times": {"this_property": ["The learned potential PET-OMat, first guess at the structure, which DFT may not use (14 atoms): 9 s on 4 vCPUs (AMD EPYC).", "The learned potential PET-OMat, screening and relaxations of candidate slabs, 3 runs (at most 128 atoms): from 2.4 min (1 face) to 12 min (12 faces) on 16 vCPUs (AMD EPYC), summing to 17 min.", "r²SCAN relaxation in a fixed cell, 6 runs (cell with vacuum): from 62 s (56 atoms, 18 k-points, 5 steps) to 9.8 min (84 atoms, 18 k-points, 6 steps) on 16 vCPUs, summing to 16 min.", "r²SCAN single point, 12 runs: from 41 s (14 atoms, 768 k-points) to 9.3 min (84 atoms, 32 k-points, cell with vacuum) on 16 vCPUs (Intel Xeon), summing to 29 min.", "Together these used 17 vCPU-hours.", "These runs were for 6 cuts of its faces together."]}}